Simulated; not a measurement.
{"material": "amorphous Si₀.₈Ta₀.₂O₂.₁ on InAs", "family": "amorphous insulators on silicon, germanium and other cubic channels", "design": {"channel": "InAs", "host": "Si", "guest": "Ta", "share": 0.2, "nitrogen": 0}, "what": "one periodic stack of amorphous Si₀.₈Ta₀.₂O₂.₁ and InAs(001), with two interfaces", "formula": "In48Ta10As40O117Si40", "method": "A stack is periodic, with two abrupt interfaces on InAs(001), and has no native oxide, interlayer, hydrogen or fixed charge. Both of the channel's faces end in In. The insulator has just enough extra anions to take the electrons of the faces' cut bonds. The insulator was melted and quenched between the faces by the learned potential PET-MAD, with every mass set to 25 u, under restraints that keep the channel whole, its back bonds free of anions, the anions apart and the film unpolarised. Then r²SCAN relaxed it for up to about eight steps at one k-point, with the channel's inner planes held, and lined up the two sides by the potentials at their atoms. The insulator's edges are medians over 6 cells of the glass alone, which PET-MAD quenched and r²SCAN relaxed. They are from PBE0 with 1/ε∞ of exact exchange, in one snapshot of PET-MAD's zero-point and 300 K vibrations. The channel's edges are HSE06's at r²SCAN's lattice, with the valence edge raised as spin–orbit coupling raises r²SCAN's. The code is our DFT code, but for the channel's lattice and spin–orbit shift and the glass's ε∞, which are VASP's.", "check_against_measurements": {"summary": "This method failed its check, against internal photoemission from one group on 12 channels and photoemission from seven groups on silicon. Between channels, a change in the insulator's conduction edge over the channel's valence edge was 0.68 eV off (root mean square), where 0.5 was allowed and predicting no change gives 0.70. A change of insulator was 0.69 eV off for electrons, against 0.64, and 0.87 for holes, against 0.92. Without silica, both were about twice as far off as predicting no change. Against internal photoemission, the conduction edges of insulators other than silica lay 0.5 eV too low on silicon, on average, and 0.5 eV too high on germanium. Barriers for holes were 0.7 eV too high on average, and Al₂O₃'s and HfO₂'s on silicon 0.9 to 2.3 eV too high. Nine of the alloy channels weren't compared, SiGe among them. The channel's gap, which the barrier for electrons subtracts, is unchecked, as are the density, the permittivity and the bonds.", "properties": {}}, "caveats": ["The potential feels no long-range field, and it sets where the ions near the interface end up, and so the interface's dipole. Melting eight pairs again in r²SCAN moved their mean barriers by up to 0.7 eV, and the standard errors leave that out.", "A stack has a gap if r²SCAN gives it over 0.3 eV at its one k-point. The others are averaged in, and the mean is unsound if they are the majority.", "By our own rule, a cell is partly crystallised if its cations' strongest Bragg peak is over half a perfect crystal's. Glassy ones have 0.15 to 0.4 of it, and some lie between.", "The hybrid's gaps of these glasses can miss those of real films by about 2 eV either way. Silica's is 9.9 eV against a measured 8.9 (Afanas'ev and Stesmans, 2000)."], "this_stack": {"electron_barrier_ev": 4.545, "hole_barrier_ev": 3.466, "r2scan_gap_at_one_k_point_ev": 1.236}, "mean_of_all_stacks": {"electron_barrier_ev": 4.225, "hole_barrier_ev": 3.783, "percent_with_a_gap": 100.0}, "partly_crystallised": false, "strongest_bragg_peak_of_the_cations": 0.151, "mean_atom_of_the_channel_faces": {"bonds_to_insulator_anions": 2.562, "bonds_to_insulator_cations": 0.188, "bonds_along_the_face": 0.0, "share_with_under_four_bonds": 0.062}, "largest_force_left_ev_angstrom": 0.255, "quench_ps": 13.8, "structure_from_learned_potential": {"lattice_angstrom": [[12.219, 0.0, 0.0], [0.0, 12.219, 0.0], [0.0, 0.0, 32.913]], "sites_fractional": [["In", 0.0057, 0.0172, 0.4442], ["In", 0.2504, 0.2509, 0.4504], ["In", 0.0506, 0.5378, 0.4731], ["In", 0.2714, 0.7611, 0.459], ["In", 0.4956, 0.9764, 0.4633], ["In", 0.6882, 0.284, 0.4781], ["In", 0.4515, 0.4919, 0.47], ["In", 0.7851, 0.7665, 0.4725], ["As", 0.1204, 0.3903, 0.4167], ["As", 0.3918, 0.1208, 0.4164], ["As", 0.1371, 0.8754, 0.4138], ["As", 0.3776, 0.6257, 0.4133], ["As", 0.6131, 0.3981, 0.4178], ["As", 0.8559, 0.1471, 0.4191], ["As", 0.6437, 0.8708, 0.4209], ["As", 0.8925, 0.6276, 0.4254], ["In", 0.9948, 0.252, 0.3722], ["In", 0.2589, 0.0061, 0.3691], ["In", 1.0, 0.7489, 0.3715], ["In", 0.2505, 0.5013, 0.369], ["In", 0.5107, 0.2581, 0.3707], ["In", 0.7566, 0.0059, 0.3719], ["In", 0.5107, 0.7548, 0.3717], ["In", 0.7576, 0.5049, 0.3739], ["As", 0.125, 0.125, 0.3248], ["As", 0.375, 0.375, 0.3248], ["As", 0.125, 0.625, 0.3248], ["As", 0.375, 0.875, 0.3248], ["As", 0.625, 0.125, 0.3248], ["As", 0.875, 0.375, 0.3248], ["As", 0.625, 0.625, 0.3248], ["As", 0.875, 0.875, 0.3248], ["In", 0.0, 0.0, 0.2784], ["In", 0.25, 0.25, 0.2784], ["In", 0.0, 0.5, 0.2784], ["In", 0.25, 0.75, 0.2784], ["In", 0.5, 0.0, 0.2784], ["In", 0.75, 0.25, 0.2784], ["In", 0.5, 0.5, 0.2784], ["In", 0.75, 0.75, 0.2784], ["As", 0.125, 0.375, 0.232], ["As", 0.375, 0.125, 0.232], ["As", 0.125, 0.875, 0.232], ["As", 0.375, 0.625, 0.232], ["As", 0.625, 0.375, 0.232], ["As", 0.875, 0.125, 0.232], ["As", 0.625, 0.875, 0.232], ["As", 0.875, 0.625, 0.232], ["In", 0.0, 0.25, 0.1856], ["In", 0.25, 0.0, 0.1856], ["In", 0.0, 0.75, 0.1856], ["In", 0.25, 0.5, 0.1856], ["In", 0.5, 0.25, 0.1856], ["In", 0.75, 0.0, 0.1856], ["In", 0.5, 0.75, 0.1856], ["In", 0.75, 0.5, 0.1856], ["As", 0.125, 0.125, 0.1392], ["As", 0.375, 0.375, 0.1392], ["As", 0.125, 0.625, 0.1392], ["As", 0.375, 0.875, 0.1392], ["As", 0.625, 0.125, 0.1392], ["As", 0.875, 0.375, 0.1392], ["As", 0.625, 0.625, 0.1392], ["As", 0.875, 0.875, 0.1392], ["In", 0.9912, 0.0108, 0.0917], ["In", 0.2566, 0.2476, 0.0967], ["In", 0.9967, 0.5028, 0.0942], ["In", 0.2514, 0.7522, 0.095], ["In", 0.5057, 0.9945, 0.0933], ["In", 0.7524, 0.2495, 0.0931], ["In", 0.4984, 0.4996, 0.0952], ["In", 0.746, 0.7546, 0.094], ["As", 0.1297, 0.3722, 0.0559], ["As", 0.3843, 0.1273, 0.0494], ["As", 0.1377, 0.8884, 0.0503], ["As", 0.3755, 0.6251, 0.0513], ["As", 0.6315, 0.3898, 0.0475], ["As", 0.8506, 0.1154, 0.0443], ["As", 0.6166, 0.8629, 0.0413], ["As", 0.8782, 0.6394, 0.0488], ["In", 0.9882, 0.2578, 0.0145], ["In", 0.2312, 0.0372, 0.0037], ["In", 0.0073, 0.7694, 0.0056], ["In", 0.2199, 0.5267, 0.0124], ["In", 0.5355, 0.2308, 0.0091], ["In", 0.7658, 0.9176, 0.9883], ["In", 0.502, 0.718, 0.9963], ["In", 0.7453, 0.5263, 0.0029], ["Si", 0.4176, 0.3105, 0.5221], ["O", 0.0979, 0.9298, 0.7096], ["Si", 0.1535, 0.3009, 0.8672], ["O", 0.8872, 0.6004, 0.7473], ["O", 0.826, 0.3084, 0.6478], ["O", 0.2249, 0.0507, 0.815], ["O", 0.6722, 0.886, 0.7739], ["O", 0.0247, 0.5299, 0.9253], ["Si", 0.5357, 0.4382, 0.5811], ["Ta", 0.6585, 0.6618, 0.5727], ["O", 0.0275, 0.2533, 0.6259], ["Si", 0.1807, 0.6204, 0.7622], ["Si", 0.1483, 0.8421, 0.7401], ["Si", 0.3507, 0.646, 0.9153], ["Si", 0.995, 0.7311, 0.6432], ["O", 0.4297, 0.9145, 0.6016], ["O", 0.5561, 0.3236, 0.8385], ["Si", 0.5774, 0.8959, 0.7391], ["Si", 0.2165, 0.6016, 0.6245], ["Ta", 0.2808, 0.1783, 0.7857], ["O", 0.1246, 0.7135, 0.7328], ["O", 0.3282, 0.3645, 0.4902], ["Ta", 0.9444, 0.5107, 0.787], ["O", 0.5445, 0.1121, 0.9218], ["O", 0.2163, 0.5759, 0.5758], ["O", 0.847, 0.5138, 0.6738], ["O", 0.1733, 0.1356, 0.5504], ["O", 0.1198, 0.8732, 0.7875], ["Si", 0.5089, 0.811, 0.8832], ["O", 0.2126, 0.4112, 0.8832], ["O", 0.605, 0.8424, 0.6955], ["O", 0.9427, 0.907, 0.5633], ["Si", 0.0682, 0.8699, 0.8994], ["Si", 0.3857, 0.0173, 0.6286], ["O", 0.0399, 0.3966, 0.7676], ["O", 0.5885, 0.4039, 0.7556], ["O", 0.2163, 0.1883, 0.6606], ["O", 0.0743, 0.1092, 0.9897], ["O", 0.6514, 0.0663, 0.5857], ["O", 0.0135, 0.8649, 0.6374], ["O", 0.3012, 0.6734, 0.7758], ["Si", 0.3524, 0.7984, 0.7713], ["O", 0.6635, 0.2196, 0.7905], ["O", 0.5857, 0.5331, 0.551], ["O", 0.7316, 0.6472, 0.8914], ["Si", 0.9287, 0.3628, 0.5289], ["O", 0.4363, 0.4247, 0.6983], ["O", 0.4315, 0.194, 0.7911], ["O", 0.5318, 0.7502, 0.5566], ["Si", 0.7606, 0.6153, 0.8445], ["O", 0.5315, 0.349, 0.5007], ["O", 0.7277, 0.9983, 0.9338], ["O", 0.7474, 0.9354, 0.8479], ["Si", 0.9049, 0.8693, 0.6077], ["Ta", 0.6779, 0.3827, 0.8026], ["Si", 0.6713, 0.1224, 0.9342], ["O", 0.6318, 0.6265, 0.9691], ["O", 0.3189, 0.6755, 0.6414], ["Ta", 0.1869, 0.0533, 0.692], ["O", 0.2052, 0.5077, 0.7373], ["O", 0.5748, 0.8092, 0.8412], ["Si", 0.7446, 0.0586, 0.6212], ["Si", 0.8961, 0.9632, 0.5233], ["O", 0.9479, 0.9077, 0.8837], ["O", 0.3085, 0.1037, 0.9564], ["O", 0.4775, 0.8242, 0.7593], ["O", 0.2573, 0.4916, 0.6488], ["O", 0.8833, 0.5632, 0.8376], ["O", 0.2329, 0.4438, 0.9611], ["O", 0.9773, 0.0678, 0.5158], ["Si", 0.2712, 0.6282, 0.5356], ["Si", 0.6191, 0.7219, 0.6752], ["Ta", 0.8841, 0.2639, 0.8761], ["O", 0.7685, 0.9894, 0.5274], ["O", 0.3204, 0.9812, 0.5349], ["O", 0.3713, 0.7009, 0.9592], ["Si", 0.5716, 0.1067, 0.6889], ["O", 0.7235, 0.6716, 0.6998], ["Ta", 0.4203, 0.8543, 0.5477], ["Si", 0.901, 0.2542, 0.6129], ["Si", 0.5521, 0.3664, 0.7103], ["O", 0.118, 0.6486, 0.9821], ["O", 0.7466, 0.5545, 0.6022], ["O", 0.5562, 0.2342, 0.703], ["O", 0.8213, 0.4111, 0.7804], ["O", 0.098, 0.3559, 0.6925], ["O", 0.5502, 0.0927, 0.8431], ["O", 0.1319, 0.1355, 0.4719], ["O", 0.4753, 0.0692, 0.6586], ["Si", 0.3003, 0.42, 0.9205], ["O", 0.6341, 0.3694, 0.6011], ["O", 0.939, 0.9271, 0.9851], ["Si", 0.1039, 0.6343, 0.9321], ["O", 0.8489, 0.1334, 0.6068], ["Si", 0.9325, 0.4521, 0.9479], ["O", 0.1801, 0.6436, 0.4975], ["O", 0.0498, 0.1375, 0.6943], ["O", 0.7525, 0.169, 0.899], ["O", 0.3888, 0.5177, 0.9123], ["O", 0.0975, 0.6528, 0.6353], ["O", 0.938, 0.7082, 0.6861], ["O", 0.1738, 0.2089, 0.9032], ["Si", 0.846, 0.6227, 0.7007], ["O", 0.7626, 0.7311, 0.8195], ["O", 0.1599, 0.8841, 0.8653], ["O", 0.5893, 0.785, 0.9224], ["O", 0.4059, 0.8406, 0.4849], ["O", 0.3603, 0.3004, 0.9265], ["Si", 0.0964, 0.2419, 0.6677], ["O", 0.2209, 0.263, 0.828], ["O", 0.7877, 0.7709, 0.9569], ["O", 0.0452, 0.7502, 0.9195], ["O", 0.9168, 0.3326, 0.9261], ["O", 0.1035, 0.9513, 0.9372], ["O", 0.8179, 0.5154, 0.9485], ["O", 0.8853, 0.3366, 0.575], ["O", 0.5098, 0.6491, 0.685], ["O", 0.5488, 0.963, 0.5253], ["O", 0.3013, 0.7548, 0.5489], ["O", 0.6349, 0.1463, 0.5067], ["O", 0.6874, 0.0915, 0.6639], ["O", 0.9833, 0.4821, 0.5248], ["O", 0.4619, 0.9331, 0.8901], ["Si", 0.1447, 0.3879, 0.7371], ["O", 0.9101, 0.8897, 0.4826], ["O", 0.4315, 0.3641, 0.5669], ["O", 0.0862, 0.5922, 0.7955], ["Ta", 0.4039, 0.5479, 0.663], ["Si", 0.5508, 0.2052, 0.8157], ["O", 0.281, 0.8558, 0.7358], ["O", 0.3791, 0.5722, 0.5184], ["O", 0.0246, 0.3118, 0.8565], ["O", 0.8933, 0.7346, 0.6092], ["O", 0.6701, 0.1806, 0.9778], ["O", 0.6407, 0.4282, 0.681], ["O", 0.7865, 0.3469, 0.8515], ["Si", 0.2066, 0.9204, 0.8208], ["O", 0.2302, 0.2934, 0.7512], ["O", 0.2686, 0.0857, 0.7375], ["O", 0.3632, 0.1235, 0.8806], ["O", 0.3245, 0.8601, 0.8143], ["O", 0.2803, 0.9784, 0.655], ["Si", 0.3027, 0.1014, 0.5521], ["O", 0.6719, 0.5289, 0.8269], ["O", 0.5635, 0.0262, 0.7289], ["Si", 0.4792, 0.0621, 0.8827], ["O", 0.0298, 0.2752, 0.5218], ["Si", 0.6895, 0.8409, 0.8193], ["O", 0.93, 0.0862, 0.9294], ["Si", 0.2989, 0.1821, 0.918], ["Si", 0.6943, 0.7031, 0.9334], ["Ta", 0.7428, 0.4357, 0.6395], ["O", 0.4134, 0.7197, 0.8817], ["Si", 0.0795, 0.1557, 0.5168], ["O", 0.747, 0.7175, 0.5317], ["Si", 0.6501, 0.0458, 0.5369], ["O", 0.799, 0.9363, 0.6234], ["O", 0.3766, 0.1848, 0.5241], ["Ta", 0.8384, 0.0164, 0.8831], ["O", 0.8993, 0.1196, 0.8489], ["O", 0.9622, 0.4169, 0.9942], ["Si", 0.0086, 0.0238, 0.9602], ["O", 0.8307, 0.3445, 0.4978], ["O", 0.3489, 0.1132, 0.5974], ["O", 0.6395, 0.7284, 0.6265], ["O", 0.4833, 0.5134, 0.6177], ["O", 0.2183, 0.6399, 0.908]]}, "structure_after_r2scan": {"lattice_angstrom": [[12.219, 0.0, 0.0], [0.0, 12.219, 0.0], [0.0, 0.0, 32.913]], "sites_fractional": [["In", 0.9941, 0.0152, 0.4434], ["In", 0.2362, 0.2431, 0.4487], ["In", 0.0238, 0.5153, 0.47], ["In", 0.2577, 0.759, 0.461], ["In", 0.4938, 0.9823, 0.461], ["In", 0.6668, 0.2569, 0.4742], ["In", 0.4532, 0.4866, 0.4782], ["In", 0.7664, 0.7587, 0.4689], ["As", 0.1111, 0.3835, 0.4137], ["As", 0.382, 0.1195, 0.4147], ["As", 0.1282, 0.8742, 0.4147], ["As", 0.3753, 0.6206, 0.4187], ["As", 0.6065, 0.3962, 0.4194], ["As", 0.8471, 0.1452, 0.4176], ["As", 0.6345, 0.8686, 0.4183], ["As", 0.8804, 0.622, 0.4228], ["In", 0.9894, 0.2456, 0.3709], ["In", 0.2529, 0.0001, 0.3692], ["In", 0.9958, 0.7453, 0.3717], ["In", 0.2509, 0.5014, 0.3711], ["In", 0.5057, 0.2565, 0.3713], ["In", 0.7519, 0.0013, 0.3712], ["In", 0.501, 0.7469, 0.3729], ["In", 0.7513, 0.4995, 0.3735], ["As", 0.125, 0.125, 0.3248], ["As", 0.375, 0.375, 0.3248], ["As", 0.125, 0.625, 0.3248], ["As", 0.375, 0.875, 0.3248], ["As", 0.625, 0.125, 0.3248], ["As", 0.875, 0.375, 0.3248], ["As", 0.625, 0.625, 0.3248], ["As", 0.875, 0.875, 0.3248], ["In", 0.0, 0.0, 0.2784], ["In", 0.25, 0.25, 0.2784], ["In", 0.0, 0.5, 0.2784], ["In", 0.25, 0.75, 0.2784], ["In", 0.5, 0.0, 0.2784], ["In", 0.75, 0.25, 0.2784], ["In", 0.5, 0.5, 0.2784], ["In", 0.75, 0.75, 0.2784], ["As", 0.125, 0.375, 0.232], ["As", 0.375, 0.125, 0.232], ["As", 0.125, 0.875, 0.232], ["As", 0.375, 0.625, 0.232], ["As", 0.625, 0.375, 0.232], ["As", 0.875, 0.125, 0.232], ["As", 0.625, 0.875, 0.232], ["As", 0.875, 0.625, 0.232], ["In", 0.0, 0.25, 0.1856], ["In", 0.25, 0.0, 0.1856], ["In", 0.0, 0.75, 0.1856], ["In", 0.25, 0.5, 0.1856], ["In", 0.5, 0.25, 0.1856], ["In", 0.75, 0.0, 0.1856], ["In", 0.5, 0.75, 0.1856], ["In", 0.75, 0.5, 0.1856], ["As", 0.125, 0.125, 0.1392], ["As", 0.375, 0.375, 0.1392], ["As", 0.125, 0.625, 0.1392], ["As", 0.375, 0.875, 0.1392], ["As", 0.625, 0.125, 0.1392], ["As", 0.875, 0.375, 0.1392], ["As", 0.625, 0.625, 0.1392], ["As", 0.875, 0.875, 0.1392], ["In", 0.9886, 0.0115, 0.0917], ["In", 0.2462, 0.2574, 0.0938], ["In", 0.0023, 0.4974, 0.0931], ["In", 0.2507, 0.7524, 0.0945], ["In", 0.502, 0.9969, 0.0906], ["In", 0.7544, 0.2454, 0.0933], ["In", 0.4987, 0.4993, 0.0942], ["In", 0.7428, 0.7556, 0.092], ["As", 0.1293, 0.3815, 0.0459], ["As", 0.3702, 0.127, 0.0468], ["As", 0.1306, 0.8834, 0.0493], ["As", 0.3793, 0.6309, 0.0499], ["As", 0.6259, 0.376, 0.0476], ["As", 0.847, 0.1098, 0.0435], ["As", 0.6068, 0.8526, 0.0372], ["As", 0.8781, 0.6334, 0.0491], ["In", 0.9803, 0.2541, 0.0133], ["In", 0.217, 0.0312, 0.0014], ["In", 0.0049, 0.7604, 0.0046], ["In", 0.245, 0.5359, 0.0008], ["In", 0.5238, 0.2249, 0.0061], ["In", 0.7504, 0.8822, 0.9805], ["In", 0.5014, 0.697, 0.9861], ["In", 0.7549, 0.5031, 0.006], ["Si", 0.3964, 0.2896, 0.5189], ["O", 0.0715, 0.9177, 0.7049], ["Si", 0.1342, 0.2626, 0.8655], ["O", 0.8639, 0.572, 0.7383], ["O", 0.8013, 0.2836, 0.6495], ["O", 0.1939, 0.0407, 0.8091], ["O", 0.6476, 0.8588, 0.7708], ["O", 0.01, 0.5143, 0.9242], ["Si", 0.5169, 0.4193, 0.5733], ["Ta", 0.6278, 0.6441, 0.5667], ["O", 0.0088, 0.2404, 0.6234], ["Si", 0.1548, 0.6085, 0.7563], ["Si", 0.1218, 0.8295, 0.7352], ["Si", 0.3378, 0.6, 0.909], ["Si", 0.9717, 0.7162, 0.6398], ["O", 0.4044, 0.8913, 0.5961], ["O", 0.5424, 0.2943, 0.8316], ["Si", 0.5574, 0.8751, 0.7348], ["Si", 0.1916, 0.5912, 0.6204], ["Ta", 0.2619, 0.1643, 0.7819], ["O", 0.0989, 0.7013, 0.7267], ["O", 0.3172, 0.3535, 0.4866], ["Ta", 0.9215, 0.4863, 0.7793], ["O", 0.5273, 0.0882, 0.9158], ["O", 0.1772, 0.5851, 0.5714], ["O", 0.8279, 0.5015, 0.6616], ["O", 0.1496, 0.1168, 0.5511], ["O", 0.0957, 0.859, 0.7828], ["Si", 0.5041, 0.7715, 0.8829], ["O", 0.1764, 0.3703, 0.8896], ["O", 0.5862, 0.8214, 0.6911], ["O", 0.9309, 0.8889, 0.5578], ["Si", 0.0509, 0.8538, 0.8944], ["Si", 0.3664, 0.9945, 0.6244], ["O", 0.0232, 0.3758, 0.7624], ["O", 0.568, 0.3803, 0.7459], ["O", 0.1981, 0.1688, 0.6547], ["O", 0.0582, 0.096, 0.9843], ["O", 0.6373, 0.0625, 0.5802], ["O", 0.9926, 0.8494, 0.6332], ["O", 0.2733, 0.6634, 0.7708], ["Si", 0.3269, 0.7872, 0.7658], ["O", 0.6398, 0.1914, 0.7804], ["O", 0.5598, 0.5091, 0.5385], ["O", 0.7078, 0.6127, 0.8838], ["Si", 0.8952, 0.3429, 0.5319], ["O", 0.4186, 0.4039, 0.6872], ["O", 0.4129, 0.1661, 0.7868], ["O", 0.4928, 0.7196, 0.551], ["Si", 0.7389, 0.5839, 0.8372], ["O", 0.5156, 0.3137, 0.4995], ["O", 0.7079, 0.9758, 0.9295], ["O", 0.7274, 0.9031, 0.8443], ["Si", 0.888, 0.852, 0.6017], ["Ta", 0.6582, 0.3533, 0.7926], ["Si", 0.6518, 0.1004, 0.9306], ["O", 0.6303, 0.5927, 0.971], ["O", 0.2968, 0.6611, 0.6366], ["Ta", 0.1676, 0.0365, 0.688], ["O", 0.185, 0.4964, 0.7315], ["O", 0.5619, 0.7673, 0.839], ["Si", 0.7291, 0.0439, 0.616], ["Si", 0.8814, 0.9492, 0.5193], ["O", 0.9293, 0.8858, 0.879], ["O", 0.2953, 0.0592, 0.9496], ["O", 0.4519, 0.8087, 0.7531], ["O", 0.2391, 0.4749, 0.6381], ["O", 0.8618, 0.531, 0.8307], ["O", 0.2566, 0.4055, 0.9636], ["O", 0.9589, 0.0567, 0.5125], ["Si", 0.2377, 0.6144, 0.5294], ["Si", 0.5957, 0.7032, 0.669], ["Ta", 0.8589, 0.2377, 0.8708], ["O", 0.7532, 0.9713, 0.5246], ["O", 0.2947, 0.9645, 0.5308], ["O", 0.3626, 0.63, 0.9565], ["Si", 0.5553, 0.0838, 0.6835], ["O", 0.6959, 0.644, 0.6929], ["Ta", 0.4019, 0.8411, 0.5408], ["Si", 0.8808, 0.2394, 0.6144], ["Si", 0.5341, 0.3457, 0.7002], ["O", 0.1133, 0.6414, 0.9761], ["O", 0.716, 0.5359, 0.5926], ["O", 0.5356, 0.2131, 0.6938], ["O", 0.8001, 0.3861, 0.7701], ["O", 0.088, 0.343, 0.6875], ["O", 0.538, 0.0624, 0.837], ["O", 0.1097, 0.1422, 0.4729], ["O", 0.4616, 0.0396, 0.6533], ["Si", 0.287, 0.3772, 0.9175], ["O", 0.6154, 0.3485, 0.5921], ["O", 0.922, 0.912, 0.9831], ["Si", 0.0907, 0.6186, 0.9272], ["O", 0.8347, 0.1192, 0.6028], ["Si", 0.904, 0.447, 0.9405], ["O", 0.1504, 0.6178, 0.4908], ["O", 0.0342, 0.127, 0.692], ["O", 0.7318, 0.1494, 0.8955], ["O", 0.3682, 0.4729, 0.8995], ["O", 0.0742, 0.6355, 0.6366], ["O", 0.9051, 0.6983, 0.6811], ["O", 0.159, 0.1587, 0.8958], ["Si", 0.8206, 0.6025, 0.6928], ["O", 0.7456, 0.7001, 0.8123], ["O", 0.1415, 0.8746, 0.8604], ["O", 0.5781, 0.7357, 0.9228], ["O", 0.4008, 0.8454, 0.4785], ["O", 0.343, 0.2557, 0.9174], ["Si", 0.082, 0.2272, 0.6641], ["O", 0.2105, 0.2509, 0.8259], ["O", 0.7831, 0.7431, 0.9483], ["O", 0.0356, 0.7295, 0.9102], ["O", 0.8781, 0.3393, 0.9143], ["O", 0.0818, 0.9291, 0.934], ["O", 0.8006, 0.5308, 0.9439], ["O", 0.8576, 0.3389, 0.581], ["O", 0.4852, 0.6317, 0.6776], ["O", 0.5351, 0.9358, 0.5265], ["O", 0.2719, 0.7464, 0.5297], ["O", 0.6073, 0.1052, 0.4955], ["O", 0.672, 0.0697, 0.6591], ["O", 0.9338, 0.4617, 0.5176], ["O", 0.467, 0.898, 0.8885], ["Si", 0.1298, 0.3743, 0.7327], ["O", 0.8943, 0.8802, 0.4776], ["O", 0.409, 0.3461, 0.5631], ["O", 0.0584, 0.5763, 0.788], ["Ta", 0.3854, 0.5297, 0.6536], ["Si", 0.5345, 0.1754, 0.8097], ["O", 0.2546, 0.8438, 0.7302], ["O", 0.3452, 0.5476, 0.5203], ["O", 0.0066, 0.2676, 0.8538], ["O", 0.8769, 0.7176, 0.603], ["O", 0.6499, 0.1599, 0.9738], ["O", 0.6232, 0.4066, 0.6706], ["O", 0.7701, 0.3098, 0.8387], ["Si", 0.1824, 0.9102, 0.8154], ["O", 0.2172, 0.2831, 0.7478], ["O", 0.2492, 0.0733, 0.7329], ["O", 0.3481, 0.0741, 0.8736], ["O", 0.3017, 0.8527, 0.8081], ["O", 0.2605, 0.9599, 0.6509], ["Si", 0.2786, 0.0829, 0.5498], ["O", 0.6516, 0.4977, 0.8185], ["O", 0.5486, 0.0059, 0.7242], ["Si", 0.4704, 0.0265, 0.8773], ["O", 0.0034, 0.2623, 0.5306], ["Si", 0.671, 0.8089, 0.8154], ["O", 0.9101, 0.0656, 0.9248], ["Si", 0.2844, 0.1356, 0.9107], ["Si", 0.7025, 0.6475, 0.9316], ["Ta", 0.7277, 0.4123, 0.6296], ["O", 0.4, 0.6886, 0.881], ["Si", 0.0573, 0.1484, 0.5185], ["O", 0.7138, 0.7075, 0.5269], ["Si", 0.6335, 0.0233, 0.5334], ["O", 0.7802, 0.9203, 0.6149], ["O", 0.3456, 0.1677, 0.5201], ["Ta", 0.8164, 0.9895, 0.879], ["O", 0.8713, 0.091, 0.8437], ["O", 0.9091, 0.4009, 0.9876], ["Si", 0.9904, 0.0074, 0.9566], ["O", 0.7983, 0.2866, 0.5078], ["O", 0.3343, 0.0931, 0.5936], ["O", 0.6159, 0.7143, 0.6201], ["O", 0.4727, 0.5061, 0.6083], ["O", 0.2051, 0.6059, 0.9037]]}, "definitions": "The barrier for holes is the channel's valence edge less the insulator's, and that for electrons is the insulator's conduction edge less the channel's. By our own rule, the glass's valence edge passes over one filled level for every 20 anions, which in oxides usually puts it 0.2 to 0.7 eV under the highest, and with nitrogen can put it further. Its conduction edge passes over up to as many empty levels that are spread over fewer than ten atoms.", "run_times": ["r²SCAN and HSE06 on the channel's crystal in our DFT code (8 atoms): 52 s on 16 vCPUs (AMD EPYC).", "melt, quench and vibrations of the glass with PET-MAD, 6 runs (124 atoms): 1,035 to 2,204 s each on 4 vCPUs (AMD EPYC, Intel Xeon).", "r²SCAN relaxation of the glass in our DFT code, 6 runs (124 atoms): 179 to 843 s each on 16 vCPUs (AMD EPYC).", "levels of the glass in our DFT code, once with HSE06 and twice with dielectric-dependent PBE0, 6 runs (124 atoms): 319 to 1,192 s each on 16 vCPUs (AMD EPYC, Intel Xeon).", "melt and quench of the insulator on the channel with PET-MAD, 10 runs (255 atoms): 1,071 to 1,576 s each on 16 vCPUs (AMD EPYC).", "r²SCAN relaxation of the stack in our DFT code, 10 runs (255 atoms): 406 to 662 s each on 16 vCPUs (AMD EPYC, Intel Xeon)."]}